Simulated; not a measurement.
{"formula": "Rb3EuSi2O7", "space_group": "P6_3/mmc", "property": "magnetic ordering temperature, exchange couplings and magnons", "method": {"name": "r²SCAN+U (U = 5.4 eV on Eu) linear response, with a classical Monte Carlo", "program": "The DFT code and UppASD 6.0.2", "known_error": "Our tests had too few crystals with such spins to give its error."}, "notes": ["These values belong to the calculated collinear order, which may well not be the real one, and another order would have others.", "The spins are turned slightly, with all the electrons free to relax, and the energy is mapped on E = −Σ J e·e over pairs of unit vectors, so a positive J favours parallel spins.", "The response is on a k-mesh of 50 points, with 272 empty bands and a smearing of 0.05 eV.", "The remaining notes are on the crystal's structure and ground state.", "r²SCAN puts Eu's filled 4f levels too high, which narrows the gap of a compound of divalent Eu or closes it, and its volume can be 5% too small. It also binds trivalent Eu too weakly, by about 0.6 eV for each Eu atom beyond its usual error, in our test against measurement.", "Beside the open 4f shell of trivalent Ce, Eu or Yb, the gap in r²SCAN usually opens at the 4f levels, and was 4 to 8 times too narrow in our tests on five oxides.", "r²SCAN can choose the wrong magnetic order, or give one to a crystal that really has none."], "caution": "Some of these results are doubtful; see the notes after them.", "structure": {"cell": {"a": 5.932, "c": 14.217}, "sites": [["Rb", "2b", 0, 0, 0.25], ["Rb", "4f", "1/3", "2/3", 0.5958], ["Eu", "2a", 0, 0, 0], ["Si", "4f", "1/3", "2/3", 0.1328], ["O", "2c", "1/3", "2/3", 0.25], ["O", "12k", 0.1831, 0.3662, 0.0967]], "relaxed_in": "r²SCAN", "starting_structure": "a guess, made by putting other elements into another crystal's structure, and relaxing or resizing it with learned potentials"}, "values": {"curie_temperature_K": null}, "ground_state": {"method": "r²SCAN", "program": "dft", "energy_above_hull_meV_per_atom": 0, "magnetic_order": "ferromagnetic", "kind_of_order_is_decided_in_this_method": false}, "notes_on_the_results": {"notes": ["In this calculation it is an insulator. Its spins are Eu 6.00 μB, with what they induce around them.", "No coupling reaches 0.01 meV, so its spins are as good as free, and there are no values.", "In our tests this response put near neighbours' couplings up to about 4 meV too far in favour of the order that it started from. With couplings as weak as these, that can decide whether the order is stable, and raise its temperature and its magnons' energies and speeds.", "The remaining notes are on the crystal's structure and ground state.", "Its Eu has a moment of about 6 μB, which marks it as trivalent, or nearly so. The real trivalent ion has no moment in its ground state, since its orbital moment, which is left out here, cancels its spin. r²SCAN also puts its one empty majority-spin 4f level at or just above the Fermi level, which closes any real gap or makes it far too narrow.", "The magnetic order is undecided, since the lowest states are too close to rank with confidence.", "The gap depends on the order: in r²SCAN and on the same k-points, another state, with opposed spins and no net moment, has a gap that is 0.07 eV wider."]}, "run_times": {"this_property": ["r²SCAN+U single point (26 atoms, 50 k-points, spin-polarised, light settings): 36 s on 4 vCPUs (Intel Xeon).", "r²SCAN+U single point with exchange couplings (26 atoms, 50 k-points, spin-polarised): 5.0 min on 16 vCPUs (Intel Xeon).", "Together these used 82 vCPU-minutes."]}}